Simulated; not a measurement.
{"formula": "SrBiS3", "space_group": "P2_12_12_1", "property": "Bader charges", "method": {"name": "r²SCAN+rVV10, with Bader's analysis of the density", "program": "our DFT code", "known_error": "In our tests on over 100 crystals, our DFT code's and VASP's mean charges of an element differed by 0.01 e in the median, and by about 0.3 e at most, in perchlorates, where our DFT code's match a calculation with all the electrons."}, "notes": ["Sites are numbered by element in the order of the structure's list, and are given only where an element's atoms differ by 0.05 e or more.", "A Bader charge is not an oxidation state: in a salt it's usually smaller, and in an alloy it also counts how the atoms share the space.", "Our own script averages the atoms' charges, and gives any maximum of the density on a bond between two like atoms of a non-metal or metalloid to those atoms.", "The values leave out spin–orbit coupling.", "The remaining notes are on the crystal's structure and ground state.", "The ground state's band edges weren't searched for again with spin–orbit coupling, so its gap with that may be too wide. The ground state's two gaps alone don't show whether spin–orbit coupling has inverted the bands.", "Without spin–orbit coupling, the gap in r²SCAN+rVV10 of a compound of Pb, Bi or Po can be far wider than the real one, as it is in PbTe and Bi₂Te₃.", "With spin–orbit coupling a gap in r²SCAN+rVV10 is usually too narrow, unless the bands are inverted, so it needn't be nearer the real one than the gap without."], "structure": {"cell": {"a": 4.084, "b": 15.244, "c": 32.129}, "sites": [["Sr", "4a", 0.1971, 0.0312, 0.0776], ["Sr", "4a", 0.2282, 0.9597, 0.2097], ["Sr", "4a", 0.2339, 0.121, 0.9546], ["Sr", "4a", 0.2517, 0.8112, 0.3276], ["Bi", "4a", 0.2271, 0.6997, 0.889], ["Bi", "4a", 0.229, 0.8013, 0.7715], ["Bi", "4a", 0.2307, 0.6279, 0.0147], ["Bi", "4a", 0.2332, 0.5504, 0.1391], ["S", "4a", 0.0547, 0.3048, 0.9087], ["S", "4a", 0.2049, 0.6351, 0.2756], ["S", "4a", 0.2075, 0.7594, 0.1665], ["S", "4a", 0.2073, 0.8344, 0.0494], ["S", "4a", 0.2142, 0.5411, 0.862], ["S", "4a", 0.217, 0.4691, 0.991], ["S", "4a", 0.2189, 0.9014, 0.9292], ["S", "4a", 0.2304, 0.9824, 0.8093], ["S", "4a", 0.2318, 0.3939, 0.1137], ["S", "4a", 0.2392, 0.6437, 0.7397], ["S", "4a", 0.242, 0.7738, 0.5395], ["S", "4a", 0.2462, 0.8288, 0.6428]], "relaxed_in": "r²SCAN+rVV10", "starting_structure": "a guess, made by putting other elements into another crystal's structure, and relaxing or resizing it with learned potentials"}, "values": {"mean_charges_e": {"Sr": 1.55, "Bi": 1.31, "S": -0.95}, "charges_of_unlike_sites_e": {"Sr1": 1.53, "Sr2": 1.58, "Sr3": 1.54, "Sr4": 1.54, "S1": -0.25, "S2": -1.03, "S3": -1.04, "S4": -1.07, "S5": -1.19, "S6": -1.18, "S7": -1.03, "S8": -0.97, "S9": -1.17, "S10": -1.23, "S11": -0.66, "S12": -0.62}, "mean_basin_volumes_Å3": {"Sr": 18.4, "Bi": 22.9, "S": 27.9}}, "ground_state": {"method": "r²SCAN+rVV10", "program": "our DFT code", "energy_above_hull_meV_per_atom": 0, "magnetic_order": "none"}, "run_times": {"this_property": ["Our DFT code, r²SCAN+rVV10 single point with Bader charges (80 atoms, 20 k-points): 2.5 min on 16 vCPUs (AMD EPYC)."]}}